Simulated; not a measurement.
{"formula": "(O2)Sb(Cl2)F6", "space_group": "P-1", "property": "magnetic ground state among collinear orders", "method": {"name": "r²SCAN+rVV10", "program": "dft", "known_error": "On insulators without a U in our tests, it told rightly whether a magnet has a net moment or is an antiferromagnet in 124 of 135, missed measured ordered moments by 0.4 μB on average, and gave an order to 9 of 22 that really have none. Its competing phases and elements may have used any of our builds. Put on one zero, their energies agreed within 0.13 meV per atom in nine of ten, but about one magnetic run in fifty ended in another state."}, "notes": ["The moments are spins alone, and a site's is that within a sphere whose radius is about 0.4 of its atom's shortest bond.", "A label such as Cl1 counts that element's sites, in the structure's order.", "The values with spin–orbit coupling rest on a further run, with no atom moved and the spins started along c. All the others leave it out.", "Where the moments lie on non-metals, the gap in r²SCAN+rVV10 can be far narrower than a hybrid functional's."], "caution": "Some of these results are doubtful; see the notes after them.", "structure": {"cell": {"a": 5.139, "b": 6.471, "c": 11.25, "alpha": 74.79, "beta": 80.46, "gamma": 82.63}, "sites": [["Sb", "1a", 0, 0, 0], ["Sb", "1g", 0, 0.5, 0.5], ["Cl", "2i", 0.3725, 0.2993, 0.175], ["Cl", "2i", 0.3888, 0.5403, 0.775], ["O", "2i", 0.2873, 0.9063, 0.6403], ["O", "2i", 0.4313, -0.002, 0.6739], ["F", "2i", 0.0749, 0.0459, 0.1513], ["F", "2i", 0.0754, 0.3951, 0.6668], ["F", "2i", 0.1616, 0.7161, 0.0389], ["F", "2i", 0.2079, 0.2606, 0.4558], ["F", "2i", 0.296, 0.6624, 0.4584], ["F", "2i", 0.3244, 0.1026, 0.9145]], "relaxed_in": "r²SCAN+rVV10", "starting_structure": "a calculated one from the Materials Cloud three-dimensional crystals database, as copied in the data set Massive Atomic Diversity"}, "values": {"magnetic_order": "antiferromagnetic", "kind_of_order_is_decided_in_this_method": false, "net_moment_μB_per_formula_unit": 0.0, "site_moments_μB": {"Cl1": [0.08, -0.08], "Cl2": [0.08, -0.08], "O1": [0.36, -0.36], "O2": [0.35, -0.35]}, "with_spin_orbit": {"sizes_of_spin_moments_μB": {"O": 0.36}}, "without_it_on_the_same_k_points": {"sizes_of_spin_moments_μB": {"O": 0.36}}, "list_of_orders": [{"order": "spins opposed in all of the O1–O2 pairs at 3.51 Å, none at 4.33 Å, all at 5.75 Å and all of the O2–O2 pairs at 7.49 Å", "energy_meV_per_magnetic_atom": -0.2}, {"order": "the ground state's order (spins opposed in all of the O1–O2 pairs at 3.51 Å, none at 4.33 Å, none at 5.75 Å and all of the O2–O2 pairs at 7.49 Å)", "energy_meV_per_magnetic_atom": -0.2}, {"order": "spins opposed in all of the O1–O2 pairs at 3.51 Å, none at 4.33 Å, all at 5.75 Å and none of the O2–O2 pairs at 7.49 Å", "energy_meV_per_magnetic_atom": -0.2}, {"order": "parallel spins", "energy_meV_per_magnetic_atom": 0}]}, "ground_state": {"method": "r²SCAN+rVV10", "program": "dft", "energy_above_hull_meV_per_atom": 0}, "notes_on_the_results": {"notes": ["By their coarse meshes of k-points, the list's energies can be several meV off.", "The lowest orders that were compared lie within 1 meV per magnetic atom of each other, so in this method the crystal would order only below about 10 K, if at all, unless other pairs of spins couple more strongly.", "The magnetic order is undecided, since the lowest states are too close to rank with confidence. One of them has a net moment of 1.0 μB per formula unit, and the values are for another. Spins are parallel out to 1.17 Å, and opposed in all of the O1–O2 pairs at 3.51 Å and in all of the O1–O1 pairs at 3.55 Å. The spins form alternating (001) layers, 3.4 to 7.4 Å apart.", "This is the lowest state found from 24 collinear starts. The list's distances and energies, per O, are from rougher runs with fewer k-points, on the structure relaxed from parallel spins. With the full k-points, and relaxed only where that promised a gain, this state lies 0.2 meV per O below parallel spins. Relaxing this order promised next to no gain, so its structure is the one to which the parallel start relaxed. In the rougher runs, an opposed order at −0.2 meV per O has a gap in r²SCAN+rVV10 that is 0.07 eV wider than parallel spins'. The list leaves out further states, from −0.2 up."]}}